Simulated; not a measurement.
{"formula": "WMoSe2S2", "space_group": "P-6m2", "property": "point defect", "of": {"defect": "F on Se's site"}, "method": {"name": "HSE06 supercell at one k-point, with the atoms held where r²SCAN+rVV10 left them after a search in PBEsol, and corrected for its size", "program": "VASP 6.6.1, with our DFT code for the band gap and the permittivities, and pydefect 0.10.1 for the correction"}, "notes": ["Charges from +1 to −1 were calculated, in a supercell of 54 atoms whose images lie 9.7 Å apart. There, at one mean-value k-point, away from Γ, VASP relaxed eleven defect structures with PBEsol, and then, with r²SCAN+rVV10, the best at each charge that the defect held. A relaxation stops, often at its first step in the second functional, once it is predicted to gain under 4 meV more in the first or 8 meV in the second, and that gain is counted. One that runs out of steps may have up to 50 meV left. The size correction (after Kumagai and Oba) uses a static permittivity of 6.1 to 14.9 by axis.", "Only the nearest neighbours are listed, so longer bonds may be left out."], "caution": "Some of these results are doubtful; see the notes after them.", "structure": {"cell": {"a": 3.232, "c": 12.814}, "sites": [["W", "1a", 0, 0, 0], ["Mo", "1d", "1/3", "2/3", 0.5], ["Se", "2g", 0, 0, 0.3687], ["S", "2h", "1/3", "2/3", 0.1204]], "relaxed_in": "r²SCAN+rVV10", "starting_structure": "a calculated one from the Alexandria database"}, "values": {"host_band_gap_eV": 1.25, "stable_charges": [1, 0], "transition_levels": [{"charges": "+1/0", "above_valence_band_eV": 0.82, "below_conduction_band_eV": 0.44}]}, "ground_state": {"method": "r²SCAN+rVV10", "program": "our DFT code", "energy_above_hull_meV_per_atom": 13, "magnetic_order": "none"}, "notes_on_the_results": {"notes": ["VASP then ran HSE06 on two of the defect's structures and on the perfect cell, with the atoms held. Those are the states that were stable in r²SCAN or might become so, and the hybrid hasn't tested any other charge. The valence-band top is the perfect cell's highest level, moved by r²SCAN's step from its k-point to the true top, and the gap of 1.3 eV is HSE06's by our DFT code. These values leave out spin–orbit coupling, which narrows the ground state's gap by 0.04 eV.", "As the Fermi level rises through the gap, the defect's charge goes from +1 to 0. (+1/0) lies 0.82 eV above the valence-band top and 0.44 eV below the conduction-band bottom. No negative state was found to be stable in the gap.", "Counting from the valence-band top, the study from r²SCAN+rVV10's energies, in the same gap, has (+1/0) at 0.88 eV.", "At a charge of +1, it has 3 Mo at 2.20 Å, where Se had 3 Mo at 2.51 Å, and lies 0.5 Å off the site. At a charge of 0, with one unpaired electron and 74% of the atoms' spin on one Mo, it has 3 Mo at 2.15 to 2.63 Å, where Se had 3 Mo at 2.51 Å, and lies 0.4 Å off the site.", "At a charge of −1 the extra electrons spread widely from each of the search's usual starting structures that settled in PBEsol, whose conduction band lies too low. So four distorted starting structures were relaxed again at a k-point where that band lies 0.16 eV higher. None gave a settled structure with those electrons localised in the gap. A DX centre isn't ruled out.", "The remaining notes are on the crystal's structure and ground state.", "At its size, the gap in r²SCAN+rVV10 is typically 20 to 40% too narrow, by our tests, and can be under half the real one."], "on_the_method": {"known_error": "Twenty donors' levels were 0.13 eV from measured ones on average, but the eight deeper than 0.1 eV were 0.3 off and the worst 1.2."}}, "run_times": {"this_property": ["Our DFT code, r²SCAN single point, 2 runs (6 atoms): 3 s (98 k-points) and 6 s (432 k-points) on 4 vCPUs (AMD EPYC).", "Our DFT code, r²SCAN single point with band energies, 3 runs (6 atoms): from 6 s (300 k-points, bands at 12 k-points) to 20 s (300 k-points, bands at 124 k-points) on 4 vCPUs, summing to 35 s.", "Our DFT code, HSE06 single point with band energies (6 atoms, 243 k-points, bands at 2 k-points): 54 s on 16 vCPUs (Intel Xeon).", "Our DFT code, HSE06 single point (6 atoms, 243 k-points): 59 s on 16 vCPUs (AMD EPYC).", "Our DFT code, r²SCAN DFPT Γ-point phonons, permittivity and Born charges with their ground state (6 atoms, 300 k-points, further k-points of its own for the field's response): 19 s on 16 vCPUs (AMD EPYC).", "pydefect, finite-size charge corrections, 11 runs: 2 to 3 s each on 4 vCPUs, summing to 28 s.", "Its runs, timed or not, include those on the perfect crystal, and the semilocal search for the defect's structures."]}}